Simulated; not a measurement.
{"formula": "NaCuCo2Cl6", "space_group": "C2/c", "property": "relaxed structure and formation energy", "method": {"name": "r²SCAN+U+rVV10 (U = 2.3 eV on Co)", "program": "dft", "known_error": "On oxides and halides with a U in our tests, it missed measured formation enthalpies by 0.03 eV per atom and volumes by 2% on average. Its competing phases and elements may have used any of our builds. Put on one zero, their energies agreed within 0.13 meV per atom in nine of ten, but about one magnetic run in fifty ended in another state."}, "notes": ["A learned potential took the relaxation's first steps, and DFT finished it. No distortion of lower symmetry was looked for, except any that an order of spins or orbitals brings, so the crystal may be unstable against one.", "The hull is built from a list of measured and predicted phases of these elements, in the same method. Most of those were relaxed by a learned potential and then loosely by DFT, which in a few left the potential's cell as it was.", "The energies of the metals with a U, and of O₂, F₂ and Cl₂, each have a shift that is fitted to measured formation enthalpies.", "A label such as Cl1 counts that element's sites, in the structure's order.", "The formation energy is relative to bcc Na, fcc Cu, Co's fitted energy and Cl₂'s fitted energy.", "Our list of phases has no other structure of this formula, so none was compared.", "r²SCAN binds monovalent Cu in halides too weakly against divalent Cu and the metal, by 0.3 to 0.5 eV for each Cu atom in our tests against measurement. So it makes the real CuCl, CuBr and CuI unstable, and halides with less Cu too stable.", "In our tests on five chlorides and bromides, the gap in r²SCAN with a U was up to 1.5 eV too narrow.", "r²SCAN+U+rVV10 can choose the wrong magnetic order, or give one to a crystal that really has none."], "caution": "Some of these results are doubtful; see the notes after them.", "structure": {"cell": {"a": 12.601, "b": 11.632, "c": 6.755, "beta": 109.56}, "sites": [["Na", "4e", 0, 0.1128, 0.25], ["Cu", "4e", 0, 0.7853, 0.25], ["Co", "8f", 0.1862, 0.422, 0.224], ["Cl", "8f", 0.1227, 0.2502, 0.0698], ["Cl", "8f", 0.1226, 0.0734, 0.6565], ["Cl", "8f", 0.1253, 0.422, 0.5101]], "relaxed_in": "r²SCAN+U+rVV10 (U = 2.3 eV on Co)", "before_relaxation": {"source": "a calculated one from the Alexandria database", "space_group": "C2/c", "cell": {"a": 12.907, "b": 12.226, "c": 6.905, "beta": 111.2}, "sites": [["Na", "4e", 0, 0.1129, 0.25], ["Cu", "4e", 0, 0.788, 0.25], ["Co", "8f", 0.1907, 0.4218, 0.2069], ["Cl", "8f", 0.116, 0.2576, 0.072], ["Cl", "8f", 0.1206, 0.0798, 0.6667], ["Cl", "8f", 0.1334, 0.4395, 0.4801]]}}, "values": {"formation_energy_eV_per_atom": -1.099, "energy_above_hull_meV_per_atom": 71, "band_gap_eV": 1.69, "gap_is_direct": false, "least_direct_gap_eV": 1.72, "density_g_per_cm3": 2.97, "volume_Å3_per_atom": 23.32, "magnetic_order": "antiferromagnetic", "kind_of_order_is_decided_in_this_method": true, "net_moment_μB_per_formula_unit": 0.0, "dimensions_of_bonding": 3, "is_polar": false, "nearest_neighbours_Å": {"Cu–Cl": 2.23, "Co–Cl": 2.27, "Na–Cl": 2.7}, "neighbours": {"Na": "6 Cl (2 at 2.70, 2 at 2.77 and 2 at 2.85 Å) [NaCl₆ octahedron, angles 79 to 110°]", "Cu": "4 Cl (2 at 2.23 and 2 at 2.48 Å) [CuCl₄, with angles of 95, 97, 99 and 159°]", "Co": "4 Cl (2 at 2.27, 1 at 2.29 and 1 at 2.31 Å) [CoCl₄ tetrahedron, angles 103 to 115°]", "Cl1": "1 Cu at 2.23 Å, 1 Co at 2.27 Å (Cu–Cl–Co 129°) and 1 Na at 2.77 Å", "Cl2": "1 Co at 2.27 Å, 1 Cu at 2.48 Å and 2 Na at 2.70 and 2.85 Å", "Cl3": "2 Co at 2.29 and 2.31 Å (113° apart)"}, "shortest_distances_of_other_pairs_Å": {"Na–Cu": 3.58, "Co–Co": 3.83}, "lowest_mixture_of_other_formulas": [{"formula": "CoCl2", "space_group": "R-3m", "share_of_atoms": 0.6, "formation_energy_eV_per_atom": -1.06, "structure_is_from": "the Materials Project"}, {"formula": "NaCl", "space_group": "Fm-3m", "share_of_atoms": 0.2, "formation_energy_eV_per_atom": -2.091, "structure_is_from": "the Materials Project"}, {"formula": "Cu3Cl4", "space_group": "I-42m", "share_of_atoms": 0.175, "formation_energy_eV_per_atom": -0.661, "structure_is_from": "OQMD"}, {"formula": "Cu", "share_of_atoms": 0.025}], "energy_above_that_mixture_meV_per_atom": 71}, "notes_on_the_results": {"notes": ["Through its 6 Cl, Na shares edges with 2 Na and 3 Cu, and corners with 6 Co. Through its 4 Cl, Cu shares edges with 3 Na, and corners with 4 Co. Through its 4 Cl, Co shares corners with 3 Na, 2 Cu and 2 Co (Co–Cl–Co 113°).", "Occupations of the d shells' natural orbitals, out of 1 for each spin, with U = 2.3 eV on Co: Co, majority 1.00 × 4, 0.99 and minority 0.99 × 2, 0.12 × 2, 0.10.", "The electrons with a U may settle in several states, and this is the lowest that a search found in this cell.", "The band gap is indirect, from Γ to a point near k = (0.33, 0, −0.53). The least direct gap lies at the zone-boundary point k = (0.5, 0.5, −0.5). Here k is in the reciprocal axes of the conventional cell."]}, "run_times": {"relaxation_and_ground_state": ["The learned potential PET-OMat, first guess at the structure, which DFT may not use (20 atoms): 6 s on 4 vCPUs (AMD EPYC).", "r²SCAN+U+rVV10 single point, 16 runs (spin-polarised): from 10 s (20 atoms, 24 k-points, light settings) to 86 s (20 atoms, 90 k-points) on 16 vCPUs (Intel Xeon), summing to 8.2 min.", "r²SCAN+U+rVV10 single point, 3 runs (20 atoms, light settings): from 24 s (24 k-points) to 29 s (12 k-points, spin-polarised) on 4 vCPUs (Intel Xeon), summing to 81 s.", "r²SCAN+U+rVV10 search for the lowest filling of the orbitals, 2 runs (20 atoms, 9 k-points, spin-polarised, light settings): 74 s to 4.5 min each on 4 vCPUs (Intel Xeon).", "r²SCAN+U+rVV10 relaxation (20 atoms, 24 k-points, spin-polarised, 7 steps): 48 s on 16 vCPUs (Intel Xeon).", "r²SCAN+U+rVV10 single point with band energies, 2 runs (20 atoms, 90 k-points, spin-polarised): 91 s (bands at 68 k-points) and 2.4 min (bands at 50 k-points) on 16 vCPUs (Intel Xeon).", "Together these used 3.9 vCPU-hours."]}}